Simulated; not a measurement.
{"formula": "CaIr3Si7", "space_group": "R-3c", "property": "surface energy and work function", "of": {"face": "(1 0 -1 1)", "terminations": ["Si, with IrSi at 0.67 Å beneath it as cut", "Si, with IrSi at 0.62 Å beneath it as cut"]}, "method": {"name": "r²SCAN on a slab", "program": "dft", "known_error": "In our r²SCAN tests, work functions were 0.2 eV too low on average and up to 0.7 (37 faces of 16 crystals), and five elements' mean surface energies within 21% of measurement; compounds' are untested."}, "notes": ["The surface stress is rough: in our test on one face of a metal, it went from 0.8 to 1.9 N/m with the mesh and the thickness.", "The cut isn't flat, but goes round some atoms.", "The cut breaks 13.1 Ir–Si (2.44 to 2.52 Å), 11.2 Ca–Si (3.12 to 3.19 Å), 7.5 Si–Si (2.57 Å) and 5.6 Ca–Ir (3.07 Å) bonds per nm², for the two new faces together.", "The slab's two sides differ, so its energy and stress are their means, and any pair of numbers is in the order of the terminations.", "The slab is bare and stoichiometric. A learned potential (PET-OMat) chose its cut and starting positions, from which r²SCAN relaxed it, with its middle held. A reconstruction may have been missed, and no other thickness was tried.", "The values leave out spin–orbit coupling."], "caution": "Some of these results are doubtful; see the notes after them.", "structure": {"cell": {"a": 7.601, "c": 20.002}, "sites": [["Ca", "6b", 0, 0, 0], ["Ir", "18e", 0.3206, 0, 0.25], ["Si", "6a", 0, 0, 0.25], ["Si", "36f", 0.0129, 0.2016, 0.1372]], "relaxed_in": "r²SCAN", "starting_structure": "a calculated one from the Materials Project", "slab": {"atoms": 44, "thickness_A": 12.5, "surface_cell": {"a": 7.6, "b": 7.98, "gamma": 118.4}}}, "values": {"mean_surface_energy_J_per_m2": 1.68, "work_function_eV": [4.31, 4.55], "mean_tensile_surface_stress_averaged_over_directions_N_per_m": 0.6, "outer_atoms_move_out_from_slab_middle_A": [{"Si": -0.1}, {"Si": -0.32}]}, "ground_state": {"method": "r²SCAN", "program": "dft", "energy_above_hull_meV_per_atom": 0, "magnetic_order": "none"}, "notes_on_the_results": {"notes": ["Relaxing forms new Ir–Si bonds of 2.59 Å in place of severed ones.", "It moves Si atoms by up to 1.0 Å, so the values are of a face that has rearranged, and may no longer end as it was cut.", "Another cut of this face gives 1.73 J/m².", "Another cut of this face gives 1.72 J/m², as the mean of its two sides."]}, "run_times": {"this_property": ["The learned potential PET-OMat, first guess at the structure, which DFT may not use (22 atoms): 16 s on 4 vCPUs (AMD EPYC).", "The learned potential PET-OMat, screening and relaxations of candidate slabs, 3 runs (at most 112 atoms): from 2.3 min (1 face) to 6.6 min (14 faces) on 16 vCPUs (AMD EPYC), summing to 12 min.", "r²SCAN relaxation in a fixed cell, 7 runs (cell with vacuum): from 27 s (44 atoms, 25 k-points, 5 steps) to 4.4 min (88 atoms, 15 k-points, 7 steps) on 16 vCPUs (AMD EPYC), summing to 17 min.", "r²SCAN single point, 12 runs: from 28 s (22 atoms, 640 k-points) to 5.4 min (88 atoms, 35 k-points, cell with vacuum) on 16 vCPUs (AMD EPYC), summing to 30 min.", "Together these used 16 vCPU-hours.", "These runs were for 7 cuts of its faces together."]}}